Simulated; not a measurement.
{"formula": "Co2RhS4", "space_group": "Imma", "property": "relaxed structure and formation energy", "method": {"name": "r²SCAN", "program": "dft", "known_error": "On compounds other than oxides and halides in our tests, it missed measured formation enthalpies by 0.06 eV per atom and volumes by 1.6% on average. Its competing phases and elements may have used any of our builds. Put on one zero, their energies agreed within 0.13 meV per atom in nine of ten, but about one magnetic run in fifty ended in another state."}, "notes": ["A learned potential took the relaxation's first steps, and DFT finished it. No distortion of lower symmetry was looked for, except any that an order of spins or orbitals brings, so the crystal may be unstable against one.", "The hull is built from a list of measured and predicted phases of these elements, in the same method. Most of those were relaxed by a learned potential and then loosely by DFT, which in a few left the potential's cell as it was.", "In our tests the cohesive energies of 22 transition metals missed by 0.4 eV per atom on average, and a compound carries its elements' errors in proportion.", "A label such as Co1 counts that element's sites, in the structure's order.", "The formation energy is relative to ferromagnetic fcc Co (lower in r²SCAN than its usual form), fcc Rh and orthorhombic S₈.", "Our list of phases has no other structure of this formula, so none was compared.", "The relaxed crystal is itself among the listed phases, one from the Materials Project.", "r²SCAN's large moments can open a gap in a chalcogenide or pnictide of Fe, Co or Ni that is really a metal, as FeSe is, though a real gap may also be over twice as wide.", "r²SCAN can choose the wrong magnetic order, or give one to a crystal that really has none."], "values": {"formation_energy_eV_per_atom": -0.569, "energy_above_hull_meV_per_atom": 6, "cohesive_energy_eV_per_atom": 4.39, "band_gap_eV": 0.4, "gap_is_direct": false, "least_direct_gap_eV": 0.52, "density_g_per_cm3": 5.16, "volume_Å3_per_atom": 16.03, "magnetic_order": "antiferromagnetic", "kind_of_order_is_decided_in_this_method": true, "net_moment_μB_per_formula_unit": 0.0, "dimensions_of_bonding": 3, "is_polar": false, "nearest_neighbours_Å": {"Co–S": 2.25, "Rh–S": 2.35}, "neighbours": {"Co1": "6 S (2 at 2.27 and 4 at 2.28 Å) [CoS₆ octahedron, angles 84 to 96°]", "Co2": "4 S (2 at 2.25 and 2 at 2.28 Å) [CoS₄ tetrahedron, angles 106 to 113°]", "Rh": "6 S (4 at 2.35 and 2 at 2.36 Å) [RhS₆ octahedron, angles 83 to 97°]", "S1": "3 Co at 2.28 Å and 1 Rh at 2.36 Å", "S2": "2 Co at 2.25 and 2.27 Å and 2 Rh at 2.35 Å"}, "shortest_distances_of_other_pairs_Å": {"Co–Co": 3.39, "Co–Rh": 3.41, "Rh–Rh": 3.43}, "lowest_mixture_of_other_formulas": [{"formula": "Co3S4", "space_group": "Fd-3m", "share_of_atoms": 0.5, "formation_energy_eV_per_atom": -0.541, "structure_is_from": "the Materials Project"}, {"formula": "CoRh2S4", "space_group": "Fd-3m", "share_of_atoms": 0.5, "formation_energy_eV_per_atom": -0.61, "structure_is_from": "the Materials Project"}], "energy_above_that_mixture_meV_per_atom": 6}, "structure": {"cell": {"a": 6.781, "b": 6.86, "c": 9.65}, "sites": [["Co", "4c", 0.25, 0.25, 0.25], ["Co", "4e", 0, 0.25, 0.6252], ["Rh", "4a", 0, 0, 0], ["S", "8h", 0, 0.027, 0.2439], ["S", "8i", 0.2357, 0.25, 0.0153]], "relaxed_in": "r²SCAN", "before_relaxation": {"source": "a calculated one from the Materials Project", "space_group": "Imma", "cell": {"a": 6.706, "b": 6.764, "c": 9.531}, "sites": [["Co", "4c", 0.25, 0.25, 0.25], ["Co", "4e", 0, 0.25, 0.6262], ["Rh", "4a", 0, 0, 0], ["S", "8h", 0, 0.0164, 0.2507], ["S", "8i", 0.2477, 0.25, 0.01]]}}, "notes_on_the_results": {"notes": ["Through its 6 S, Co1 shares edges with 2 Co and 4 Rh, and corners with 6 Co (Co–S–Co 123 to 125°). Through its 4 S, Co2 shares corners with 6 Co (Co–S–Co 123 to 125°) and 6 Rh. Through its 6 S, Rh shares edges with 4 Co and 2 Rh, and corners with 6 Co.", "The band gap is indirect, from the zone-boundary point k = (0.5, 0.5, 0.5) to the zone-boundary point k = (0, 0, 1). The least direct gap lies at a point near k = (0.5, 0.5, 0.25). Here k is in the reciprocal axes of the conventional cell."]}, "run_times": {"relaxation_and_ground_state": ["The learned potential PET-OMat, first guess at the structure, which DFT may not use (14 atoms): 14 s on 4 vCPUs (Intel Xeon).", "r²SCAN single point, 8 runs: from 5 s (14 atoms, 72 k-points, light settings) to 82 s (14 atoms, 192 k-points, spin-polarised) on 4 vCPUs, summing to 4.1 min.", "r²SCAN single point (14 atoms, 6×6×6 k-mesh, spin-polarised): 13 s on 16 vCPUs (AMD EPYC).", "r²SCAN relaxation, 2 runs (14 atoms, 192 k-points): 7 s (4 steps) and 19 s (spin-polarised, 8 steps) on 16 vCPUs (AMD EPYC).", "r²SCAN relaxation, 2 runs (14 atoms, 72 k-points): 32 s (7 steps) and 52 s (spin-polarised, 5 steps) on 4 vCPUs (Intel Xeon).", "r²SCAN single point, 10 runs (spin-polarised, light settings): from 10 s to 33 s (both of those: 14 atoms, 192 k-points) on 16 vCPUs (AMD EPYC), summing to 3.3 min.", "r²SCAN single point, 3 runs (14 atoms, spin-polarised, light settings): from 16 s (96 k-points) to 19 s (128 k-points) on 4 vCPUs (AMD EPYC), summing to 53 s.", "r²SCAN single point with band energies (14 atoms, 192 k-points, bands at 96 k-points, spin-polarised): 4 s on one H100 GPU.", "r²SCAN single point with band energies (14 atoms, 192 k-points, bands at 23 k-points, spin-polarised): 19 s on 16 vCPUs (AMD EPYC).", "Together these used 95 vCPU-minutes and 4 s of an H100."]}}